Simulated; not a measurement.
{"formula": "Sr6AgAu2N", "space_group": "P2_1/c", "property": "electric field gradients and quadrupole couplings", "method": {"name": "r²SCAN", "program": "dft", "known_error": "These runs use's own PAW data, which differ from the ground state's."}, "notes": ["The gradients are for atoms at rest. Vzz is the tensor's principal value of largest size. A coupling is the size of eQVzz/h, for the isotope's tabulated quadrupole moment Q (Stone, IAEA, INDC(NDS)-0833, 2021). A site's number counts its element's sites in the structure's order.", "Spin–orbit coupling is left out, which can move the gradients at and beside Au. In our tests it moved some heavy elements' by next to nothing, and Bi's in Bi₂Se₃ by over half."], "caution": "Some of these results are doubtful; see the notes after them.", "values": {"sites": {"Sr1": {"Vzz_1e21_V_per_m2": -9.07, "asymmetry": 0.2, "isotope": "87Sr", "quadrupole_coupling_size_MHz": 66.9, "highest_NQR_line_MHz": 11.1}, "Sr2": {"Vzz_1e21_V_per_m2": -9.34, "asymmetry": 0.34, "isotope": "87Sr", "quadrupole_coupling_size_MHz": 68.9, "highest_NQR_line_MHz": 11.4}, "Sr3": {"Vzz_1e21_V_per_m2": -9.38, "asymmetry": 0.46, "isotope": "87Sr", "quadrupole_coupling_size_MHz": 69.2, "highest_NQR_line_MHz": 11.3}, "Ag": {"Vzz_1e21_V_per_m2": -1.43, "asymmetry": 0.25}, "Au": {"Vzz_1e21_V_per_m2": 8.57, "asymmetry": 0.74, "Vzz_axis": "at 18° to its shortest bond (to Sr)", "isotope": "197Au", "quadrupole_coupling_size_MHz": 113, "highest_NQR_line_MHz": 61.7}, "N": {"Vzz_1e21_V_per_m2": 1.06, "asymmetry": 0.55, "isotope": "14N", "quadrupole_coupling_size_MHz": 0.522, "highest_NQR_line_MHz": 0.463}}}, "structure": {"cell": {"a": 7.393, "b": 8.086, "c": 12.578, "beta": 122.4}, "sites": [["Sr", "4e", 0.1508, 0.1619, 0.4431], ["Sr", "4e", 0.2837, 0.7109, 0.4323], ["Sr", "4e", 0.4114, 0.0425, 0.2733], ["Ag", "2a", 0, 0, 0], ["Au", "4e", 0.1942, 0.1042, 0.7371], ["N", "2d", 0.5, 0, 0.5]], "relaxed_in": "r²SCAN", "starting_structure": "a calculated one from the Alexandria database"}, "ground_state": {"method": "r²SCAN", "program": "dft", "energy_above_hull_meV_per_atom": 69, "magnetic_order": "none"}, "notes_on_the_results": {"notes": ["By Löwdin's projections in the DFT code, Au's d orbitals hold 9.71 electrons, and dxy + dx²−y² − (dxz + dyz)/2 − dz² is +0.01, with z along the axis of Vzz. These counts move charge from anions to cations, so they compare only between sites with like neighbours, and to about 0.03 electron. A positive imbalance makes Vzz more positive, but uneven p orbitals, which aren't counted, often outweigh it.", "The gradient at Au is less sure than the known error says. Those of linear gold(I) were 11 to 38% too small, and those of square-planar gold(III) up to 1.9 mm/s off, most of all where the measured one is near zero.", "At Sr1, Sr2, Sr3, Ag and N, a coarser mesh of k-points may change the gradient by up to a quarter, or by 0.04 × 10²¹ V/m² where it is small."]}, "run_times": {"this_property": ["r²SCAN single point with electric field gradients (20 atoms, 280 k-points): 64 s on 16 vCPUs (Intel Xeon).", "r²SCAN single point with electric field gradients on a coarser k-mesh as a check (20 atoms, 144 k-points): 1.9 min on 4 vCPUs (Intel Xeon).", "r²SCAN single point (20 atoms, 144 k-points): 62 s on 16 vCPUs (Intel Xeon).", "Together these used 41 vCPU-minutes."]}}